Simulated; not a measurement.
{"series": "2 F, at the vacancy that O187 leaves in a stack of Al₂O₃ on Al₀.₂₅Ga₀.₇₅N(0001), and in stacks of the same bonding, by the channel's share of Al", "what_changes": "the channel's share of Al", "about": "These values are gathered from the members' own records, and the series may have further members that aren't given here. A pair of members is compared in the methods that have both. The methods disagree on it if two put it in opposite orders, each by more than any stated margin, and it's otherwise too close to tell if one is within that margin. Signs are counted likewise. A percentage is null where the mean size is within the margin. Agreement between methods doesn't show that they're right.", "quantities": [{"quantity": "the binding energy against the free atoms or radicals, in eV, with the Fermi level at mid-gap in the material that each member names", "methods_and_checks": [{"for": ["0%: a vacancy of O, with GaN"], "about": "Plane-wave PAW DFT, with waves that fade out about a cutoff of 510 eV and end at 561, the one k-point (¼, ¼, ¼) and 0.01 eV of Gaussian smearing. The meta-GGA r²SCAN and the screened hybrid HSE06 each relaxed all the atoms, at a fixed lattice. The learned potential PET-MAD proposed the forms. Each defect is in its lowest held charge, and a group such as OH is whole unless a note says otherwise. A layer's band edges are calculated apart, in the same functional on a k-mesh, and lined up by the potential at its inner atoms. They are the bulk material's, and lack a thin layer's confinement, though a monolayer's are those of the lone sheet. A crystal's have r²SCAN's shift from spin–orbit coupling, which nothing else has, and a glass's lie in the tails of its bands. Against 10 measured activation energies of H₂'s reaction with dangling bonds and of the H's loss, with zero-point terms, HSE06 was 0.35 eV off on average (16% of their size). That missed our marks, but beat predicting no change between like cases. The others' mean misses were: HISS 0.36 eV (17%), r²SCAN 0.39 eV (18%). At the Si and Ge of a channel, its barriers counted from H₂ in the gas were on average 0.33 eV too low (21%), and its energies to free an H atom 0.48 eV too high (18%). Some of the measured barriers count from H₂ dissolved in the oxide, which could move that first error by 0.1 eV (6%) either way. Those are all in Si, SiGe, SiC or SiO₂, and no other material's, passivant's or step's energy was checked. r²SCAN's anharmonic X–H stretches were on average 2.6% from 12 measured ones, some of them on free surfaces. That failed our check, as it did no better between like cases than predicting no change. Against 10 measured levels of dangling bonds at Si and SiC under SiO₂, HSE06 was 0.58 eV off on average (28% of the gap). That failed our check, as it did no better between like cases than predicting no change. On Si its +1/0 levels were on average 0.31 eV too low (28%), and its 0/−1 levels 0.13 eV too high (12%). On SiC those of a C adatom over a second-layer C, which may not be the measured centre, were 2.01 eV too high (62%). On the hollow site, which was tried afterwards, its +1/0 level was 0.43 eV too low (13%), and its 0/−1 level 0.92 eV too high (28%). Against 46 measured levels of main-group defects in bulk crystals, placed in the middle of such stacks' channels, HSE06 gave a value for 43, and was 0.13 eV off on average (7% of the gap). That missed our marks, but beat predicting no change between like cases. Against 24 measured levels of transition metals placed likewise, HSE06 was 0.18 eV off on average (13% of the gap). That passed our check. Against 9 measured levels in insulators, which are less surely assigned, HSE06 gave a value for 7, and was 0.54 eV off on average (8% of the insulator's calculated gap), mostly too low. That missed our marks, but beat predicting no change between like cases. Against 36 measured valence offsets at insulators, HSE06 was 0.73 eV off on average (36% of their size), mostly too low. That missed our marks, but beat predicting no change between like cases. HSE06's isotropic hyperfine couplings were a median of 22% from 9 measured ones. That missed our marks, but beat predicting no change between like cases. For Al₂O₃ on GaN(0001), the HSE06 barrier for holes from GaN into amorphous Al₂O₃, at its (0001) face, is 0.65 eV (60%) under the median of 5 laboratories' measurements, which span 1.4 eV. For Al₂O₃ on GaN(0001), the HSE06 barrier for holes from GaN into amorphous Al₂O₃, at its (000-1) face, is 0.56 eV (28%) under one laboratory's measurement. For Al₂O₃ on GaN(0001), the HSE06 barrier for electrons from GaN into amorphous Al₂O₃, at its (0001) face, is 0.40 eV (18%) under one laboratory's measurement. On Al₂O₃ on GaN(0001): The disorder of so small a cell leaves a built-in field of about 0.9 V/nm in the film, in HSE06, which shifts its levels with depth. The Al₂O₃ has partly ordered, following the crystal, with its O in five planes, so it is no true glass, though its band edges are taken as the glass's."}, {"for": ["25%: a vacancy of O, with Al₀.₂₅Ga₀.₇₅N"], "about": "Plane-wave PAW DFT, with waves that fade out about a cutoff of 510 eV and end at 561, the one k-point (¼, ¼, ¼) and 0.01 eV of Gaussian smearing. The meta-GGA r²SCAN and the screened hybrid HSE06 each relaxed all the atoms, at a fixed lattice. The learned potential PET-MAD proposed the forms. Each defect is in its lowest held charge, and a group such as OH is whole unless a note says otherwise. A layer's band edges are calculated apart, in the same functional on a k-mesh, and lined up by the potential at its inner atoms. They are the bulk material's, and lack a thin layer's confinement, though a monolayer's are those of the lone sheet. A crystal's have r²SCAN's shift from spin–orbit coupling, which nothing else has, and a glass's lie in the tails of its bands. Against 10 measured activation energies of H₂'s reaction with dangling bonds and of the H's loss, with zero-point terms, HSE06 was 0.35 eV off on average (16% of their size). That missed our marks, but beat predicting no change between like cases. The others' mean misses were: HISS 0.36 eV (17%), r²SCAN 0.39 eV (18%). At the Si and Ge of a channel, its barriers counted from H₂ in the gas were on average 0.33 eV too low (21%), and its energies to free an H atom 0.48 eV too high (18%). Some of the measured barriers count from H₂ dissolved in the oxide, which could move that first error by 0.1 eV (6%) either way. Those are all in Si, SiGe, SiC or SiO₂, and no other material's, passivant's or step's energy was checked. r²SCAN's anharmonic X–H stretches were on average 2.6% from 12 measured ones, some of them on free surfaces. That failed our check, as it did no better between like cases than predicting no change. Against 10 measured levels of dangling bonds at Si and SiC under SiO₂, HSE06 was 0.58 eV off on average (28% of the gap). That failed our check, as it did no better between like cases than predicting no change. On Si its +1/0 levels were on average 0.31 eV too low (28%), and its 0/−1 levels 0.13 eV too high (12%). On SiC those of a C adatom over a second-layer C, which may not be the measured centre, were 2.01 eV too high (62%). On the hollow site, which was tried afterwards, its +1/0 level was 0.43 eV too low (13%), and its 0/−1 level 0.92 eV too high (28%). Against 46 measured levels of main-group defects in bulk crystals, placed in the middle of such stacks' channels, HSE06 gave a value for 43, and was 0.13 eV off on average (7% of the gap). That missed our marks, but beat predicting no change between like cases. Against 24 measured levels of transition metals placed likewise, HSE06 was 0.18 eV off on average (13% of the gap). That passed our check. Against 9 measured levels in insulators, which are less surely assigned, HSE06 gave a value for 7, and was 0.54 eV off on average (8% of the insulator's calculated gap), mostly too low. That missed our marks, but beat predicting no change between like cases. Against 36 measured valence offsets at insulators, HSE06 was 0.73 eV off on average (36% of their size), mostly too low. That missed our marks, but beat predicting no change between like cases. HSE06's isotropic hyperfine couplings were a median of 22% from 9 measured ones. That missed our marks, but beat predicting no change between like cases. For Al₂O₃ on Al₀.₂₅Ga₀.₇₅N(0001), the HSE06 barrier for holes from Al₀.₂₅Ga₀.₇₅N into amorphous Al₂O₃, at its (0001) face, is 0.77 eV (77%) under the median of 2 laboratories' measurements. For Al₂O₃ on Al₀.₂₅Ga₀.₇₅N(0001), the HSE06 barrier for electrons from Al₀.₂₅Ga₀.₇₅N into amorphous Al₂O₃, at its (0001) face, is 0.64 eV (30%) under one laboratory's measurement. On Al₂O₃ on Al₀.₂₅Ga₀.₇₅N(0001): The disorder of so small a cell leaves a built-in field of about 0.6 V/nm in the film, in HSE06, which shifts its levels with depth. The Al₂O₃ has partly ordered, following the crystal, with its O in five planes, so it is no true glass, though its band edges are taken as the glass's."}], "members": [{"member": "0%: a vacancy of O, with GaN", "note": "Bare: In r²SCAN charge +2 lies 1.06 eV lower, by its relaxation alone, once the defect has moved to a site nearby, which isn't counted here. Bare: In HSE06's charge 0, −1 and −2 a neighbouring N has moved into the vacant site and left its own, which makes another defect. So a level between such a charge and another joins two different defects. Bare: In charge +2 the atoms ended in different forms in HSE06 and r²SCAN, so part of their difference is one of structure. ", "HSE06": 10.24, "HISS": 10.72, "r²SCAN": 10.79}, {"member": "25%: a vacancy of O, with Al₀.₂₅Ga₀.₇₅N", "note": "Bare: In r²SCAN charge +2 lies 3.82 eV lower, by its relaxation alone, once the defect has moved to a site nearby, which isn't counted here. Bare: In HSE06's charge +1, 0, −1 and −2 a neighbouring N has moved into the vacant site and left its own, which makes another defect. So a level between such a charge and another joins two different defects.", "HSE06": 10.32, "HISS": 10.81, "r²SCAN": 10.87}], "agreement": {"margin": 0.05, "all methods": {"on_each_member's_sign": {"agree": 2, "disagree": 0}, "on_each_pair's_order": {"agree": 1, "disagree": 0}}, "HISS against HSE06": {"on_each_member's_sign": {"agree": 2, "disagree": 0}, "on_each_pair's_order": {"agree": 1, "disagree": 0}, "mean_difference": 0.485, "mean_absolute_difference_as_percent_of_the_mean_size": 4.7, "mean_absolute_difference_in_changes_between_members_as_percent_of_their_mean_size": 12.5}, "r²SCAN against HSE06": {"on_each_member's_sign": {"agree": 2, "disagree": 0}, "on_each_pair's_order": {"agree": 1, "disagree": 0}, "mean_difference": 0.55, "mean_absolute_difference_as_percent_of_the_mean_size": 5.4, "mean_absolute_difference_in_changes_between_members_as_percent_of_their_mean_size": 0.0}}}, {"quantity": "the energy that passivation takes up, in eV, with atoms exchanged with their elements and the Fermi level at mid-gap in the material that each member names", "methods_and_checks": [{"for": ["0%: a vacancy of O, with GaN"], "about": "Plane-wave PAW DFT, with waves that fade out about a cutoff of 510 eV and end at 561, the one k-point (¼, ¼, ¼) and 0.01 eV of Gaussian smearing. The meta-GGA r²SCAN and the screened hybrid HSE06 each relaxed all the atoms, at a fixed lattice. The learned potential PET-MAD proposed the forms. Each defect is in its lowest held charge, and a group such as OH is whole unless a note says otherwise. A layer's band edges are calculated apart, in the same functional on a k-mesh, and lined up by the potential at its inner atoms. They are the bulk material's, and lack a thin layer's confinement, though a monolayer's are those of the lone sheet. A crystal's have r²SCAN's shift from spin–orbit coupling, which nothing else has, and a glass's lie in the tails of its bands. Against 10 measured activation energies of H₂'s reaction with dangling bonds and of the H's loss, with zero-point terms, HSE06 was 0.35 eV off on average (16% of their size). That missed our marks, but beat predicting no change between like cases. The others' mean misses were: HISS 0.36 eV (17%), r²SCAN 0.39 eV (18%). At the Si and Ge of a channel, its barriers counted from H₂ in the gas were on average 0.33 eV too low (21%), and its energies to free an H atom 0.48 eV too high (18%). Some of the measured barriers count from H₂ dissolved in the oxide, which could move that first error by 0.1 eV (6%) either way. Those are all in Si, SiGe, SiC or SiO₂, and no other material's, passivant's or step's energy was checked. r²SCAN's anharmonic X–H stretches were on average 2.6% from 12 measured ones, some of them on free surfaces. That failed our check, as it did no better between like cases than predicting no change. Against 10 measured levels of dangling bonds at Si and SiC under SiO₂, HSE06 was 0.58 eV off on average (28% of the gap). That failed our check, as it did no better between like cases than predicting no change. On Si its +1/0 levels were on average 0.31 eV too low (28%), and its 0/−1 levels 0.13 eV too high (12%). On SiC those of a C adatom over a second-layer C, which may not be the measured centre, were 2.01 eV too high (62%). On the hollow site, which was tried afterwards, its +1/0 level was 0.43 eV too low (13%), and its 0/−1 level 0.92 eV too high (28%). Against 46 measured levels of main-group defects in bulk crystals, placed in the middle of such stacks' channels, HSE06 gave a value for 43, and was 0.13 eV off on average (7% of the gap). That missed our marks, but beat predicting no change between like cases. Against 24 measured levels of transition metals placed likewise, HSE06 was 0.18 eV off on average (13% of the gap). That passed our check. Against 9 measured levels in insulators, which are less surely assigned, HSE06 gave a value for 7, and was 0.54 eV off on average (8% of the insulator's calculated gap), mostly too low. That missed our marks, but beat predicting no change between like cases. Against 36 measured valence offsets at insulators, HSE06 was 0.73 eV off on average (36% of their size), mostly too low. That missed our marks, but beat predicting no change between like cases. HSE06's isotropic hyperfine couplings were a median of 22% from 9 measured ones. That missed our marks, but beat predicting no change between like cases. For Al₂O₃ on GaN(0001), the HSE06 barrier for holes from GaN into amorphous Al₂O₃, at its (0001) face, is 0.65 eV (60%) under the median of 5 laboratories' measurements, which span 1.4 eV. For Al₂O₃ on GaN(0001), the HSE06 barrier for holes from GaN into amorphous Al₂O₃, at its (000-1) face, is 0.56 eV (28%) under one laboratory's measurement. For Al₂O₃ on GaN(0001), the HSE06 barrier for electrons from GaN into amorphous Al₂O₃, at its (0001) face, is 0.40 eV (18%) under one laboratory's measurement. On Al₂O₃ on GaN(0001): The disorder of so small a cell leaves a built-in field of about 0.9 V/nm in the film, in HSE06, which shifts its levels with depth. The Al₂O₃ has partly ordered, following the crystal, with its O in five planes, so it is no true glass, though its band edges are taken as the glass's."}, {"for": ["25%: a vacancy of O, with Al₀.₂₅Ga₀.₇₅N"], "about": "Plane-wave PAW DFT, with waves that fade out about a cutoff of 510 eV and end at 561, the one k-point (¼, ¼, ¼) and 0.01 eV of Gaussian smearing. The meta-GGA r²SCAN and the screened hybrid HSE06 each relaxed all the atoms, at a fixed lattice. The learned potential PET-MAD proposed the forms. Each defect is in its lowest held charge, and a group such as OH is whole unless a note says otherwise. A layer's band edges are calculated apart, in the same functional on a k-mesh, and lined up by the potential at its inner atoms. They are the bulk material's, and lack a thin layer's confinement, though a monolayer's are those of the lone sheet. A crystal's have r²SCAN's shift from spin–orbit coupling, which nothing else has, and a glass's lie in the tails of its bands. Against 10 measured activation energies of H₂'s reaction with dangling bonds and of the H's loss, with zero-point terms, HSE06 was 0.35 eV off on average (16% of their size). That missed our marks, but beat predicting no change between like cases. The others' mean misses were: HISS 0.36 eV (17%), r²SCAN 0.39 eV (18%). At the Si and Ge of a channel, its barriers counted from H₂ in the gas were on average 0.33 eV too low (21%), and its energies to free an H atom 0.48 eV too high (18%). Some of the measured barriers count from H₂ dissolved in the oxide, which could move that first error by 0.1 eV (6%) either way. Those are all in Si, SiGe, SiC or SiO₂, and no other material's, passivant's or step's energy was checked. r²SCAN's anharmonic X–H stretches were on average 2.6% from 12 measured ones, some of them on free surfaces. That failed our check, as it did no better between like cases than predicting no change. Against 10 measured levels of dangling bonds at Si and SiC under SiO₂, HSE06 was 0.58 eV off on average (28% of the gap). That failed our check, as it did no better between like cases than predicting no change. On Si its +1/0 levels were on average 0.31 eV too low (28%), and its 0/−1 levels 0.13 eV too high (12%). On SiC those of a C adatom over a second-layer C, which may not be the measured centre, were 2.01 eV too high (62%). On the hollow site, which was tried afterwards, its +1/0 level was 0.43 eV too low (13%), and its 0/−1 level 0.92 eV too high (28%). Against 46 measured levels of main-group defects in bulk crystals, placed in the middle of such stacks' channels, HSE06 gave a value for 43, and was 0.13 eV off on average (7% of the gap). That missed our marks, but beat predicting no change between like cases. Against 24 measured levels of transition metals placed likewise, HSE06 was 0.18 eV off on average (13% of the gap). That passed our check. Against 9 measured levels in insulators, which are less surely assigned, HSE06 gave a value for 7, and was 0.54 eV off on average (8% of the insulator's calculated gap), mostly too low. That missed our marks, but beat predicting no change between like cases. Against 36 measured valence offsets at insulators, HSE06 was 0.73 eV off on average (36% of their size), mostly too low. That missed our marks, but beat predicting no change between like cases. HSE06's isotropic hyperfine couplings were a median of 22% from 9 measured ones. That missed our marks, but beat predicting no change between like cases. For Al₂O₃ on Al₀.₂₅Ga₀.₇₅N(0001), the HSE06 barrier for holes from Al₀.₂₅Ga₀.₇₅N into amorphous Al₂O₃, at its (0001) face, is 0.77 eV (77%) under the median of 2 laboratories' measurements. For Al₂O₃ on Al₀.₂₅Ga₀.₇₅N(0001), the HSE06 barrier for electrons from Al₀.₂₅Ga₀.₇₅N into amorphous Al₂O₃, at its (0001) face, is 0.64 eV (30%) under one laboratory's measurement. On Al₂O₃ on Al₀.₂₅Ga₀.₇₅N(0001): The disorder of so small a cell leaves a built-in field of about 0.6 V/nm in the film, in HSE06, which shifts its levels with depth. The Al₂O₃ has partly ordered, following the crystal, with its O in five planes, so it is no true glass, though its band edges are taken as the glass's."}], "members": [{"member": "0%: a vacancy of O, with GaN", "note": "Bare: In r²SCAN charge +2 lies 1.06 eV lower, by its relaxation alone, once the defect has moved to a site nearby, which isn't counted here. Bare: In HSE06's charge 0, −1 and −2 a neighbouring N has moved into the vacant site and left its own, which makes another defect. So a level between such a charge and another joins two different defects. Bare: In charge +2 the atoms ended in different forms in HSE06 and r²SCAN, so part of their difference is one of structure. ", "HSE06": -8.69, "HISS": -9.43, "r²SCAN": -9.08}, {"member": "25%: a vacancy of O, with Al₀.₂₅Ga₀.₇₅N", "note": "Bare: In r²SCAN charge +2 lies 3.82 eV lower, by its relaxation alone, once the defect has moved to a site nearby, which isn't counted here. Bare: In HSE06's charge +1, 0, −1 and −2 a neighbouring N has moved into the vacant site and left its own, which makes another defect. So a level between such a charge and another joins two different defects.", "HSE06": -8.77, "HISS": -9.51, "r²SCAN": -9.16}], "agreement": {"margin": 0.05, "all methods": {"on_each_member's_sign": {"agree": 2, "disagree": 0}, "on_each_pair's_order": {"agree": 1, "disagree": 0}}, "HISS against HSE06": {"on_each_member's_sign": {"agree": 2, "disagree": 0}, "on_each_pair's_order": {"agree": 1, "disagree": 0}, "mean_difference": -0.74, "mean_absolute_difference_as_percent_of_the_mean_size": 8.5, "mean_absolute_difference_in_changes_between_members_as_percent_of_their_mean_size": 0.0}, "r²SCAN against HSE06": {"on_each_member's_sign": {"agree": 2, "disagree": 0}, "on_each_pair's_order": {"agree": 1, "disagree": 0}, "mean_difference": -0.39, "mean_absolute_difference_as_percent_of_the_mean_size": 4.5, "mean_absolute_difference_in_changes_between_members_as_percent_of_their_mean_size": 0.0}}}]}